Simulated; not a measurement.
{"formula": "Ga27As26N", "space_group": "F-43m", "property": "refractive index and optical absorption", "method": {"name": "r²SCAN by independent particles, moved to HSE06's gap, without excitons, local fields, phonons or spin–orbit coupling", "program": "dft", "known_error": "In our tests on 54 crystals with direct gaps over 1.2 eV, it missed the refractive index measured below the gap by 3% on average, while Abbe numbers were about a quarter too high, and absorption near the edge was often only half the measured."}, "caution": "Some of these results are doubtful; see the notes after them.", "structure": {"cell": {"a": 16.871}, "sites": [["Ga", "4a", 0, 0, 0], ["Ga", "16e", 0.3213, 0.3213, 0.3213], ["Ga", "16e", 0.6671, 0.6671, 0.6671], ["Ga", "24f", 0.3336, 0, 0], ["Ga", "48h", 0.1663, 0.1663, 0.0005], ["As", "16e", 0.5837, 0.5837, 0.5837], ["As", "16e", 0.9167, 0.9167, 0.9167], ["As", "24g", 0.5829, 0.25, 0.25], ["As", "48h", 0.0863, 0.0863, 0.2503], ["N", "4c", 0.25, 0.25, 0.25]], "relaxed_in": "r²SCAN", "starting_structure": "a calculated one from the Open Quantum Materials Database"}, "values": {"refractive_index_at_long_wavelengths": 3.35, "electronic_permittivity": 11.2, "refractive_index_at_589_nm": 3.71, "abbe_number": null, "onset_of_direct_absorption_at_1_per_μm_eV": 0.6, "onset_above_band_gap_eV": 0.03, "onset_of_direct_absorption_at_10_per_μm_eV": 2.5, "direct_absorption_at_589_nm_per_μm": 6.1, "efficiency_of_an_ideal_solar_cell_0.5_μm_thick_by_direct_absorption_percent": 15.0}, "ground_state": {"method": "r²SCAN", "program": "dft", "energy_above_hull_meV_per_atom": 34, "magnetic_order": "none"}, "notes_on_the_results": {"notes": ["Every transition is moved up by 0.40 eV, which makes the least direct gap 0.57 eV, as in HSE06. That is also its band gap. The calculated cell is nearly 27 copies of a smaller one, whose bands it folds together, so the least direct gap here may be an indirect gap of that smaller cell.", "The transition across r²SCAN's least direct gap, at Γ in this cell's folded zone, is allowed: its Kane energy 2|p|²/m is 4.63 eV, as a mean over polarisations. That is summed over the 3 transitions within about 0.03 eV of the lowest.", "Up to 8 eV, the mean ε₂, smoothed by 0.1 eV, has peaks of 1.5 at 0.8 eV and 27 at 5.0 eV.", "Light of 589 nm lies above the direct gap, so the index there is the real part of a complex one, which we haven't tested and which can change fast with the wavelength. The index rises by 0.3139 from 656 to 486 nm, for an Abbe number of 8.6, which doesn't count, since the crystal absorbs at or near those wavelengths.", "Sunlight (AM1.5G) offers 63.7 mA/cm² above the band gap of 0.57 eV, of which a film 500 nm thick on a mirror, with no reflection at its front, absorbs 54.1. With only the radiative loss of a perfect absorber with that gap, a film's efficiency would be 15.0%. That is as uncertain as the absorption near the edge.", "The shift exceeds the gap that it corrects, so the strength of the absorption near the edge is uncertain.", "The onsets share the error of HSE06's gap. In our tests on 27 semiconductors to which it gave under 1 eV, HSE06 missed the measured gap by 0.2 eV on average.", "The remaining notes are on the crystal's structure and ground state.", "In r²SCAN, a gap as narrow as this crystal's is often half the real one, or less."]}, "run_times": {"this_property": ["HSE06 single point with band energies, 2 runs (54 atoms, 4 k-points): 46 s (bands at 1 k-point) and 3.0 min (bands at 3 k-points) on 32 vCPUs (Intel Xeon).", "r²SCAN single point with independent-particle optics (54 atoms, 3×3×3 k-mesh, 596 bands, k·p interpolation between the k-points): 3.0 min on 16 vCPUs (Intel Xeon).", "r²SCAN single point with independent-particle optics (54 atoms, 3×3×3 k-mesh, 1 k-point for the optics, 65 empty bands): 37 s on 16 vCPUs (AMD EPYC).", "Together these used 3.0 vCPU-hours."]}}